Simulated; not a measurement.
{"formula": "CsBa2ReO6", "space_group": "R-3", "property": "band gap", "method": {"name": "HSE06, without phonons or spin–orbit coupling, but for the values that name the coupling", "program": "dft", "known_error": "In our tests on 25 oxides of early transition metals to which it gave 2 to 4 eV, HSE06 missed the measured gap, mostly an edge of absorption, by 0.4 eV on average, and was usually too wide."}, "notes": ["The change that spin–orbit coupling makes to the gap is from HSE06 made self-consistent with it.", "Coordinates of k are in the reciprocal axes of the conventional cell."], "values": {"band_gap_eV": 3.43, "gap_type": "indirect", "valence_top_at": "zone-boundary point k = (0.5, 0, 0.5)", "conduction_bottom_at": "zone-boundary point k = (0, 0.5, 1)", "least_direct_gap_eV": 3.66, "least_direct_gap_at": "zone-boundary point k = (0, 0.5, 1)", "band_gap_with_spin_orbit_eV": 3.36, "least_direct_gap_with_spin_orbit_eV": 3.59}, "structure": {"cell": {"a": 6.6, "c": 14.67}, "sites": [["Cs", "3a", 0, 0, 0], ["Ba", "6c", 0, 0, 0.2665], ["Re", "3b", 0, 0, 0.5], ["O", "18f", -0.0006, 0.2311, 0.4249]], "relaxed_in": "r²SCAN", "starting_structure": "a calculated one from the Alexandria database"}, "ground_state": {"method": "r²SCAN", "program": "dft", "energy_above_hull_meV_per_atom": 65, "band_gap_eV": 2.47, "band_gap_with_spin_orbit_eV": 2.4, "magnetic_order": "none"}, "run_times": {"this_property": ["HSE06 single point with band energies, 2 runs (10 atoms): 14 s (3×3×3 k-mesh, bands at 2 k-points) and 27 s (4×4×4 k-mesh, bands at 1 k-point) on 16 vCPUs (Intel Xeon).", "HSE06+SOC single point with band energies (10 atoms, 3×3×3 k-mesh, bands at 2 k-points): 85 s on 16 vCPUs (Intel Xeon).", "Together these used 34 vCPU-minutes."]}}